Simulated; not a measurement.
{"formula": "Mn3O4", "space_group": "I4_1/a", "property": "electric field gradients and quadrupole couplings", "method": {"name": "r²SCAN+U (U = 1.7 eV on Mn)", "program": "dft", "known_error": "In our tests on 74 crystals, none a known magnet or with a U, 83 quadrupole couplings lay typically 10% from the measured ones, but small ones can be far off, and in four salts with nearly degenerate d orbitals Fe's Mössbauer splittings were mostly 1.6 to 3 times too large."}, "notes": ["The gradients are for atoms at rest. Vzz is the tensor's principal value of largest size. A coupling is the size of eQVzz/h, for the isotope's tabulated quadrupole moment Q (Stone, IAEA, INDC(NDS)-0833, 2021). A site's number counts its element's sites in the structure's order.", "The remaining notes are on the crystal's structure and ground state.", "In our tests on oxides, the gap in r²SCAN with a U missed measured ones by 0.5 eV on average, and was about as often too wide as too narrow.", "r²SCAN+U can choose the wrong magnetic order, or give one to a crystal that really has none."], "caution": "The crystal's structure or ground state is in some doubt; see the notes after the results.", "structure": {"origin_choice": 2, "cell": {"a": 6.148, "c": 8.298}, "sites": [["Mn", "4a", 0, 0.25, 0.125], ["Mn", "8d", 0, 0, 0.5], ["O", "16f", 0.0338, 0.0192, 0.7317]], "relaxed_in": "r²SCAN+U (U = 1.7 eV on Mn)", "starting_structure": "a guess, made by putting other elements into another crystal's structure, and relaxing or resizing it with learned potentials"}, "values": {"sites": {"Mn1": {"Vzz_1e21_V_per_m2": 0.31, "asymmetry": 0.3, "isotope": "55Mn", "quadrupole_coupling_size_MHz": 2.44, "highest_NQR_line_MHz": 0.718}, "Mn2": {"Vzz_1e21_V_per_m2": -2.11, "asymmetry": 0.76, "isotope": "55Mn", "quadrupole_coupling_size_MHz": 16.8, "highest_NQR_line_MHz": 4.64}, "O": {"Vzz_1e21_V_per_m2": -4.33, "asymmetry": 0.25, "isotope": "17O", "quadrupole_coupling_size_MHz": 2.68, "highest_NQR_line_MHz": 0.795}}}, "ground_state": {"method": "r²SCAN+U", "program": "dft", "energy_above_hull_meV_per_atom": 13, "magnetic_order": "antiferromagnetic"}, "notes_on_the_results": {"notes": ["By Löwdin's projections, Mn1's d orbitals hold 5.22 electrons, and dxy + dx²−y² − (dxz + dyz)/2 − dz² is +0.01, with z along the axis of Vzz; Mn2's d orbitals hold 5.05 electrons, and dxy + dx²−y² − (dxz + dyz)/2 − dz² is −0.23, with z along the axis of Vzz. These counts move charge from anions to cations, so they compare only between sites with like neighbours, and to about 0.03 electron. A positive imbalance makes Vzz more positive, but uneven p orbitals, which aren't counted, often outweigh it.", "The gradients are those of the magnetic state, whose order, uneven filling of the orbitals or slight distortion can give a site a gradient or an asymmetry that the structure's symmetry forbids. Where it makes a site's atoms differ, the largest is given. Vzz runs from +0.28 to +0.31 at Mn1, from ±1.43 to 2.11 at Mn2 and from −4.33 to −3.57 at O. An NQR line leaves out the hyperfine field of that order, which would split it.", "The remaining notes are on the crystal's structure and ground state.", "The crystal lies 13 meV per atom above another structure of this formula, a measured one (COD 9001963) in space group I4_1/amd.", "In its magnetic order, a distortion shifts atoms by up to 0.01 Å, which is averaged out in the structure that is given.", "The electrons with a U may settle in several states, and this is the lowest that a search found in this cell."]}, "run_times": {"this_property": ["r²SCAN+U single point with electric field gradients (28 atoms, 108 k-points, spin-polarised): 1.8 min on 16 vCPUs (AMD EPYC).", "r²SCAN+U single point (28 atoms, 108 k-points, spin-polarised): 2.2 min on 16 vCPUs (AMD EPYC).", "Together these used 63 vCPU-minutes."]}}